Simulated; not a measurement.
{"material": "amorphous SiO₂/largely crystalline HfO₂ with an oxide layer of 75% Tc and 25% Ge", "family": "dipole layers between amorphous silica and largely crystalline hafnia", "design": {"dopant": "Ge", "codopant": "Tc", "share": 75}, "added_cations_1e14_per_cm2": {"Ge": 1.81, "Tc": 5.44}, "method": "Learned potentials made this structure. NEP89 quenched the two films, and PET-MAD relaxed them, and then, with every mass set to 25 u, melted the middle of the stack at 5000 K, held it at 3200 K for 4.5 ps, cooled it to 1400 K in 9 ps and then to 100 K, and relaxed it. r²SCAN at 500 eV (PAW, Γ point, dipole correction) then relaxed it for up to 12 steps, towards 0.12 eV/Å. Atoms tagged 0 stayed where the potentials put them, and those tagged 2 moved as one body. The undoped stacks' and crystalline oxides' values were calculated beforehand in the DFT code, with the same PAW files. A threshold shift is the vacuum step of a blank, which is the same stack with a layer of HfO₂, less this stack's. In trials with Tc alone, no chain of bonds joined the silica to the hafnia in 8 of 11 cells. The shift of such a cell is that of two separate faces with the oxide between them, and not of a bonded gate stack.", "check_against_measurements": "This method missed its check: for six elements, differences between mean shifts were 0.32 V off, where 0.25 was allowed and predicting no change gives 0.44. That supports a large change's direction, and not its size. The other quantities are unchecked. No measured shift was compared for Ge. No measured shift was compared for Tc.", "limits": "There is no silicon channel, gate metal or fixed charge, and the layer was put at the interface by hand. The potentials have no explicit long-range electrostatics. PET-MAD's energies favour large dipoles more than r²SCAN's do, so it probably exaggerates differences between layers. The slab's free faces can set its gap. The melt's height is fixed by an assumed volume for each oxide, which the added thickness mostly repeats.", "note": "This is one small glass. Its step scatters from glass to glass by 0.6 to 1.2 V, depending on the layer, so only the mean of many is a prediction. A state's shares are as the DFT code divides it among the atoms, and another division would give other shares.", "zero_of_the_shifts": "The blank only adds HfO₂ to HfO₂, which should shift nothing, yet its vacuum step lies 0.26 ± 0.05 V from that of the stack with no layer, for an unknown cause. So the zero of these shifts is unsure by about that much, and those from the blank were mostly more negative than the measured ones.", "r2SCAN": {"vacuum_step_hafnia_less_silica_eV": -1.405, "slab_gap_eV": 1.962, "highest_filled_state_shares": {"O": 0.95, "Si": 0.0, "Hf": 0.05, "Tc": 0.0, "Ge": 0.0}, "lowest_empty_state_shares": {"O": 0.48, "Si": 0.01, "Hf": 0.01, "Tc": 0.5, "Ge": 0.0}, "threshold_shift_V": 0.657, "largest_force_left_eV_per_angstrom": 0.534, "dopants": {"Ge": {"effective_coordination_number": 4.39, "oxygen_bond_angstrom": 1.785, "share_of_its_oxygens_on_Si": 0.33, "share_of_its_oxygens_on_Hf": 0.56}, "Tc": {"effective_coordination_number": 3.88, "oxygen_bond_angstrom": 1.715, "share_of_its_oxygens_on_Si": 0.04, "share_of_its_oxygens_on_Hf": 0.42}}, "Si_O_Si_bridges": 46, "oxygens_on_one_Si": 4, "O_O_bonds": 0}, "structure_from_the_learned_potentials": {"cell_angstrom": [10.5, 10.5, 31.0], "elements": "O Si Si O Si Si O O O O O O O O Si Si O Si O O Si O Si O O O O O O O O O Si Si Si Si O Si O O O O O O O O O Si Si Si O O Si O Si Si Si O O Si O Si O O O O O O O O Si O O O O Hf O Hf Hf O O Hf O O Hf O O O O O O O O O Hf O O O O Hf Hf O Hf Hf Hf O O Hf O Hf O O Hf Hf Hf O Hf O Hf Hf O Hf O O O O O O O O O O O O Hf O O Hf O O Hf Hf O O O O O Tc O O Tc O O O O O Ge O O Tc O O O O O O O O O O O O Tc O Tc Ge Tc", "tags": "001111010100100111101010100001111000001110011111100001000101111000001001212112212111211222221112121212211222212222211212111111122121111222211212111111111111111111111111111111111", "positions_angstrom": [[3.792, 8.636, 7.4], [7.759, 6.128, 5.667], [9.69, 1.14, 9.153], [5.142, 9.447, 11.974], [10.408, 8.757, 8.619], [1.989, 9.415, 10.762], [2.529, 9.743, 5.471], [4.293, 5.15, 9.629], [0.84, 8.974, 7.274], [9.576, 7.368, 8.721], [9.82, 1.981, 7.802], [0.315, 0.647, 5.782], [0.902, 8.685, 9.86], [5.934, 2.507, 5.376], [5.158, 8.145, 8.141], [5.618, 0.465, 11.61], [8.199, 3.933, 11.543], [3.171, 1.115, 8.84], [4.445, 1.593, 11.893], [5.305, 6.587, 7.759], [0.62, 1.164, 11.794], [7.894, 6.068, 7.278], [4.53, 5.127, 11.241], [7.062, 10.428, 5.331], [8.567, 1.966, 9.953], [6.581, 5.103, 5.219], [7.075, 1.338, 7.529], [5.059, 8.904, 5.094], [7.426, 7.683, 5.258], [5.106, 8.286, 9.721], [2.913, 8.246, 11.342], [6.092, 0.597, 10.056], [7.97, 3.473, 10.001], [0.003, 4.905, 5.806], [1.467, 10.311, 6.555], [2.9, 5.617, 5.6], [6.392, 8.9, 7.398], [5.436, 4.038, 5.684], [3.349, 4.151, 11.773], [4.781, 6.648, 11.764], [7.353, 2.968, 13.745], [0.161, 3.307, 5.652], [8.515, 2.015, 5.48], [6.477, 3.119, 9.418], [1.233, 10.171, 11.985], [0.448, 1.253, 10.163], [3.012, 2.418, 9.81], [7.142, 4.212, 12.719], [6.084, 1.63, 8.791], [7.073, 1.446, 5.91], [10.377, 5.223, 7.405], [4.625, 1.343, 8.108], [3.629, 8.592, 5.764], [8.709, 4.721, 9.289], [6.535, 8.962, 5.76], [9.963, 1.967, 6.182], [4.356, 5.309, 8.024], [1.802, 2.186, 12.188], [9.2, 5.596, 5.085], [3.182, 2.569, 11.438], [2.998, 10.357, 9.87], [4.512, 8.158, 11.224], [9.434, 10.068, 8.804], [1.372, 5.433, 5.132], [4.016, 4.548, 5.013], [2.956, 5.472, 7.225], [5.168, 4.098, 7.299], [2.117, 0.875, 7.629], [8.329, 5.456, 17.716], [3.246, 7.139, 5.192], [9.157, 5.873, 8.257], [6.95, 0.6, 12.528], [4.255, 7.469, 25.987], [4.151, 5.22, 17.961], [0.758, 10.283, 25.942], [7.609, 7.799, 20.595], [4.385, 1.113, 22.02], [0.757, 3.663, 24.452], [4.258, 8.915, 24.465], [0.073, 6.798, 19.121], [6.009, 5.078, 23.971], [2.476, 5.136, 21.873], [3.77, 2.537, 18.4], [6.905, 3.034, 17.911], [4.256, 3.662, 24.455], [0.723, 9.491, 22.249], [0.633, 3.818, 22.307], [6.009, 10.328, 23.981], [0.756, 5.029, 25.927], [7.755, 10.283, 25.942], [7.759, 5.03, 25.927], [2.507, 5.077, 23.971], [7.765, 4.118, 22.369], [6.138, 7.034, 21.736], [6.124, 0.065, 21.871], [7.754, 2.225, 25.983], [0.947, 1.082, 14.774], [7.754, 7.47, 25.986], [7.698, 9.133, 22.355], [6.006, 6.325, 25.557], [4.555, 7.913, 20.472], [4.255, 2.223, 25.985], [0.757, 8.917, 24.468], [4.039, 2.535, 20.628], [9.297, 0.078, 21.81], [2.508, 2.548, 24.17], [9.507, 7.802, 24.176], [7.757, 8.916, 24.466], [9.506, 10.329, 23.986], [6.037, 5.051, 21.769], [6.006, 7.802, 24.174], [2.506, 10.329, 23.983], [9.506, 6.324, 25.557], [9.505, 1.082, 25.566], [2.506, 6.325, 25.557], [1.012, 6.377, 21.704], [9.414, 5.107, 21.679], [0.757, 2.225, 25.982], [2.669, 10.286, 21.861], [6.006, 1.078, 25.564], [1.482, 4.072, 17.588], [0.441, 8.018, 20.624], [5.604, 0.676, 17.151], [2.513, 8.585, 20.629], [2.329, 3.846, 20.282], [2.744, 10.492, 16.995], [1.26, 4.791, 14.161], [9.506, 2.55, 24.172], [4.261, 10.281, 25.939], [7.69, 1.205, 21.923], [4.258, 5.029, 25.928], [4.331, 9.082, 22.294], [3.932, 6.144, 21.104], [10.186, 1.481, 20.722], [10.244, 5.244, 18.114], [9.507, 5.077, 23.97], [6.005, 2.55, 24.171], [7.755, 3.664, 24.453], [2.507, 7.803, 24.175], [4.267, 3.83, 22.3], [6.492, 5.204, 18.588], [2.506, 1.08, 25.565], [9.221, 7.058, 21.595], [0.757, 7.469, 25.986], [8.006, 0.507, 18.392], [3.596, 3.584, 15.845], [1.026, 9.33, 18.722], [2.685, 9.702, 18.467], [8.571, 0.792, 14.932], [6.12, 9.287, 20.299], [1.094, 6.348, 14.791], [3.772, 8.339, 18.395], [9.042, 4.463, 15.511], [9.245, 9.202, 20.306], [3.329, 0.324, 19.668], [0.023, 7.228, 13.82], [0.794, 2.813, 20.779], [5.781, 1.402, 19.927], [2.142, 1.709, 21.337], [10.206, 0.617, 15.802], [10.282, 1.594, 17.182], [7.704, 5.533, 20.305], [10.192, 4.107, 19.945], [6.03, 7.041, 19.127], [8.259, 7.161, 15.649], [2.612, 7.088, 14.828], [0.45, 6.234, 16.471], [9.715, 1.453, 12.537], [5.792, 4.347, 11.882], [5.489, 4.07, 20.052], [6.272, 5.256, 16.345], [10.422, 9.506, 16.217], [3.214, 3.878, 17.442], [7.291, 5.523, 13.688], [7.764, 5.579, 15.484], [8.176, 1.471, 13.36], [6.578, 1.379, 18.324]]}, "structure_after_r2SCAN": {"cell_angstrom": [10.5, 10.5, 31.0], "elements": "O Si Si O Si Si O O O O O O O O Si Si O Si O O Si O Si O O O O O O O O O Si Si Si Si O Si O O O O O O O O O Si Si Si O O Si O Si Si Si O O Si O Si O O O O O O O O Si O O O O Hf O Hf Hf O O Hf O O Hf O O O O O O O O O Hf O O O O Hf Hf O Hf Hf Hf O O Hf O Hf O O Hf Hf Hf O Hf O Hf Hf O Hf O O O O O O O O O O O O Hf O O Hf O O Hf Hf O O O O O Tc O O Tc O O O O O Ge O O Tc O O O O O O O O O O O O Tc O Tc Ge Tc", "tags": "001111010100100111101010100001111000001110011111100001000101111000001001212112212111211222221112121212211222212222211212111111122121111222211212111111111111111111111111111111111", "positions_angstrom": [[3.792, 8.636, 7.4], [7.759, 6.128, 5.667], [9.711, 1.14, 9.155], [5.222, 9.451, 11.978], [10.438, 8.742, 8.632], [2.006, 9.413, 10.769], [2.529, 9.743, 5.471], [4.333, 5.154, 9.633], [0.84, 8.974, 7.274], [9.587, 7.365, 8.725], [9.82, 1.981, 7.802], [0.315, 0.647, 5.782], [0.959, 8.637, 9.852], [5.934, 2.507, 5.376], [5.158, 8.145, 8.141], [5.677, 0.47, 11.603], [8.278, 3.862, 11.532], [3.173, 1.115, 8.84], [4.502, 1.59, 11.872], [5.305, 6.587, 7.759], [0.656, 1.191, 11.781], [7.894, 6.068, 7.278], [4.6, 5.138, 11.242], [7.062, 10.428, 5.331], [8.553, 1.931, 9.932], [6.581, 5.103, 5.219], [7.075, 1.338, 7.529], [5.059, 8.904, 5.094], [7.426, 7.683, 5.258], [5.094, 8.301, 9.718], [2.952, 8.293, 11.404], [6.12, 0.577, 10.039], [7.985, 3.449, 9.988], [0.003, 4.905, 5.806], [1.467, 10.311, 6.555], [2.9, 5.617, 5.6], [6.392, 8.9, 7.398], [5.436, 4.038, 5.684], [3.453, 4.13, 11.773], [4.798, 6.665, 11.759], [7.431, 3.022, 13.774], [0.161, 3.307, 5.652], [8.515, 2.015, 5.48], [6.474, 3.11, 9.436], [1.209, 10.177, 11.954], [0.467, 1.303, 10.155], [3.029, 2.419, 9.806], [7.264, 4.248, 12.712], [6.088, 1.624, 8.79], [7.073, 1.446, 5.91], [10.377, 5.223, 7.405], [4.625, 1.343, 8.108], [3.629, 8.592, 5.764], [8.689, 4.722, 9.284], [6.535, 8.962, 5.76], [9.963, 1.967, 6.182], [4.356, 5.309, 8.024], [1.861, 2.181, 12.186], [9.2, 5.596, 5.085], [3.239, 2.563, 11.429], [3.003, 10.36, 9.873], [4.545, 8.18, 11.238], [9.481, 10.059, 8.837], [1.372, 5.433, 5.132], [4.016, 4.548, 5.013], [2.956, 5.472, 7.225], [5.168, 4.098, 7.299], [2.117, 0.875, 7.629], [8.808, 5.309, 17.54], [3.246, 7.139, 5.192], [9.157, 5.873, 8.257], [7.01, 0.66, 12.511], [4.671, 7.427, 25.876], [4.65, 5.024, 17.758], [1.174, 10.241, 25.831], [8.048, 7.752, 20.469], [4.774, 1.057, 21.914], [1.173, 3.621, 24.341], [4.674, 8.873, 24.354], [0.388, 6.703, 19.063], [6.425, 5.036, 23.86], [2.901, 5.1, 21.771], [4.169, 2.39, 18.348], [7.154, 2.984, 17.728], [4.672, 3.62, 24.343], [1.131, 9.44, 22.137], [1.081, 3.738, 22.196], [6.425, 10.286, 23.87], [1.172, 4.987, 25.816], [8.171, 10.241, 25.831], [8.175, 4.988, 25.816], [2.923, 5.035, 23.86], [8.197, 4.09, 22.255], [6.584, 6.986, 21.617], [6.524, -0.003, 21.763], [8.17, 2.183, 25.872], [0.996, 0.62, 14.706], [8.17, 7.428, 25.875], [8.102, 9.082, 22.244], [6.422, 6.283, 25.446], [4.985, 7.837, 20.337], [4.671, 2.181, 25.874], [1.173, 8.875, 24.356], [4.479, 2.512, 20.55], [9.694, 0.03, 21.719], [2.924, 2.506, 24.059], [9.923, 7.76, 24.065], [8.173, 8.874, 24.355], [9.922, 10.287, 23.875], [6.472, 5.014, 21.657], [6.422, 7.76, 24.063], [2.922, 10.287, 23.872], [9.922, 6.282, 25.446], [9.921, 1.04, 25.455], [2.922, 6.283, 25.446], [1.397, 6.282, 21.576], [9.855, 5.068, 21.544], [1.173, 2.183, 25.871], [3.086, 10.201, 21.73], [6.422, 1.036, 25.453], [1.97, 3.991, 17.439], [0.841, 7.96, 20.523], [5.962, 0.522, 17.098], [2.917, 8.46, 20.558], [2.792, 3.818, 20.199], [3.131, 10.243, 16.857], [2.265, 5.138, 14.196], [9.922, 2.508, 24.061], [4.677, 10.239, 25.828], [8.077, 1.144, 21.832], [4.674, 4.987, 25.817], [4.757, 9.026, 22.171], [4.392, 6.087, 21.044], [10.571, 1.473, 20.715], [10.713, 5.17, 17.989], [9.923, 5.035, 23.859], [6.421, 2.508, 24.06], [8.171, 3.622, 24.342], [2.923, 7.761, 24.064], [4.696, 3.776, 22.201], [6.948, 5.132, 18.46], [2.922, 1.038, 25.454], [9.624, 7.015, 21.532], [1.173, 7.427, 25.875], [8.416, 0.552, 18.265], [4.066, 3.246, 15.742], [1.414, 9.228, 18.674], [3.091, 9.482, 18.341], [8.624, 0.81, 14.93], [6.537, 9.222, 20.168], [1.707, 6.611, 14.827], [4.062, 8.031, 18.283], [9.491, 4.452, 15.256], [9.651, 9.156, 20.2], [3.87, 0.04, 19.512], [0.563, 7.284, 13.777], [1.234, 2.758, 20.655], [6.212, 1.361, 19.832], [2.58, 1.576, 21.013], [10.243, 0.603, 15.821], [10.504, 1.863, 16.929], [8.167, 5.482, 20.164], [10.664, 4.032, 19.806], [6.45, 6.956, 19.002], [8.778, 7.138, 15.555], [3.02, 7.671, 15.031], [0.959, 6.27, 16.433], [9.776, 1.513, 12.553], [5.902, 4.438, 11.908], [5.931, 4.028, 19.941], [6.74, 5.288, 16.25], [10.244, 9.612, 16.586], [3.681, 3.687, 17.299], [7.606, 5.575, 13.611], [8.231, 5.578, 15.373], [8.232, 1.517, 13.361], [6.933, 1.325, 18.203]]}, "run_times": ["melt and quench of 2 cells with the learned potential PET-MAD, 64 runs (177 atoms): 2,318 to 9,558 s each on 4 vCPUs (AMD EPYC, Intel Xeon).", "r²SCAN relaxation, 124 runs (177 atoms): 171 to 2,116 s each on 16 vCPUs (AMD EPYC, Intel Xeon).", "HSE06 single point, 3 runs (177 atoms): 938 to 993 s each on 16 vCPUs (AMD EPYC)."]}